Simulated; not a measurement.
{"material": "amorphous Si₇₃H₂₇ at 2.068 g/cm³", "nominal_atomic_percent": {"H": 27.0, "Si": 73.0}, "how_its_cells_were_made": "Learned potentials (NEPs) cooled 6 melts of about 126 atoms (starting temperature 2000 to 2400 K) at 4.5 to 21 K/ps, at the stated density. Of several coolings of each, the amorphous one of lowest energy was annealed by the learned potential PET-MAD. The amorphous ones were 6 from NEP89. VASP, in r²SCAN+rVV10 without spin, then relaxed each glass's atoms at 0 K. Springs hindered gas molecules from forming while it was hot. The density is an input. So fast a quench leaves far more dangling bonds than a real film has, and the composition may really crystallise or unmix.", "cell": "Number 5 of 6. One cell's values scatter about the glass's.", "atoms_in_the_cell": {"H": 34, "Si": 92}, "structure": {"method": "A learned potential's quench, last relaxed in r²SCAN+rVV10 by our DFT code.", "cubic_cell_side_angstrom": 12.81, "positions_angstrom": {"H": [[3.07, 2.51, 2.57], [9.49, 3.24, 2.17], [12.21, 3.02, 8.17], [0.93, 1.17, 12.66], [2.45, 3.79, 5.61], [11.73, 8.28, 3.83], [9.53, 5.18, 3.33], [10.23, 12.42, 2.05], [7.58, 3.69, 3.16], [3.6, 5.12, 4.71], [0.18, 9.28, 2.41], [12.6, 11.52, 1.59], [11.6, 2.68, 3.12], [2.3, 4.03, 11.34], [1.48, 9.4, 9.05], [2.65, 0.18, 3.21], [2.93, 4.83, 0.73], [0.89, 2.28, 10.38], [0.35, 4.15, 6.63], [12.42, 6.09, 3.31], [1.63, 4.77, 3.23], [11.36, 10.69, 3.47], [2.41, 2.27, 0.44], [8.41, 7.62, 2.44], [0.38, 0.77, 4.57], [1.62, 8.06, 2.36], [10.32, 7.92, 1.09], [11.13, 3.88, 6.02], [12.45, 5.69, 1.54], [3.32, 1.59, 5.41], [1.46, 10.85, 3.39], [1.8, 11.49, 0.93], [1.03, 8.56, 0.62], [11.88, 0.53, 1.18]], "Si": [[11.54, 4.22, 8.76], [6.22, 4.71, 11.87], [10.21, 8.97, 9.62], [0.92, 5.84, 3.97], [5.71, 7.66, 6.5], [4.95, 4.24, 8.18], [5.94, 8.21, 0.19], [6.62, 9.13, 7.98], [4.09, 12.4, 12.3], [6.48, 10.95, 10.09], [4.81, 0.63, 8.15], [7.27, 6.61, 5.18], [1.64, 10.02, 4.62], [2.03, 5.07, 12.37], [9.98, 10.76, 8.26], [8.87, 3.96, 3.9], [7.99, 8.25, 9.66], [4.18, 9.09, 1.36], [7.39, 0.53, 2.38], [11.07, 12.79, 8.7], [3.56, 11.46, 7.89], [11.71, 9.11, 11.4], [6.01, 3.62, 6.19], [8.49, 2.51, 9.65], [0.23, 12.52, 7.49], [0.34, 1.4, 5.93], [7.32, 9.38, 11.6], [3.93, 12.29, 3.54], [8.64, 10.55, 0.24], [7.34, 10.19, 4.07], [4.84, 4.44, 4.26], [12.59, 5.2, 0.15], [11.14, 6.64, 6.41], [1.72, 12.22, 9.23], [3.38, 2.48, 8.35], [8.12, 4.59, 5.98], [2.39, 2.44, 6.23], [11.98, 10.32, 2.17], [4.2, 7.63, 9.68], [0.82, 8.85, 7.83], [6.07, 1.29, 6.15], [0.15, 5.99, 9.35], [4.98, 6.66, 11.63], [12.26, 1.17, 12.71], [4.77, 11.3, 1.53], [10.65, 8.24, 4.84], [7.23, 6.81, 1.52], [2.06, 7.86, 3.76], [2.35, 8.83, 12.78], [4.1, 6.39, 7.73], [2.22, 1.62, 10.18], [6.82, 4.22, 9.64], [3.43, 1.79, 12.28], [11.38, 12.65, 11.03], [7.75, 0.86, 11.15], [4.53, 2.81, 2.64], [4.36, 8.03, 3.4], [9.51, 0.24, 3.19], [10.33, 3.64, 10.59], [7.71, 11.16, 8.08], [5.6, 1.05, 3.81], [3.6, 10.95, 5.5], [10.62, 10.27, 6.03], [5.88, 6.26, 3.34], [11.31, 3.24, 12.6], [11.04, 2.39, 6.11], [9.17, 3.33, 0.73], [9.03, 11.64, 4.97], [0.39, 5.55, 6.16], [5.33, 2.96, 0.36], [9.72, 5.85, 11.09], [9.69, 5.23, 7.55], [7.4, 1.82, 0.42], [1.74, 6.68, 7.65], [11.69, 7.72, 8.36], [0.31, 11.06, 10.89], [2.12, 11.09, 12.33], [8.29, 5.37, 0.06], [5.6, 0.19, 10.46], [0.13, 10.5, 6.3], [7.07, 11.11, 1.92], [8.02, 0.15, 6.63], [10.41, 2.22, 3.92], [11.93, 6.74, 11.35], [8.5, 8.17, 4.01], [4.69, 9.82, 9.11], [2.65, 7.06, 11.33], [9.21, 11.85, 11.23], [9.56, 1.5, 7.75], [5.28, 9.43, 5.02], [10.56, 9.34, 0.64], [8.3, 6.02, 9.27]]}}, "density": {"method": "It's an input.", "g_per_cm3": 2.07}, "pressure": {"method": "The static pressure at that density, in r²SCAN+rVV10 by our DFT code.", "known_error": "It was within 1.5 GPa of VASP's in 19 films. It depends on the quench, and isn't a prediction of a deposited film's stress.", "gpa": 2.6}, "thermal_conductivity": {"method": "Calculated by the harmonic theory of Allen and Feldman, in r²SCAN+rVV10 without spin, by our plane-wave PAW DFT code. That relaxed the cell's atoms again at its volume, to 0.003 eV/Å, and found its force constants by perturbation theory, at 500 eV and the k-point (¼, ¼, ¼). They were interpolated to 4×4×4 wavevectors. The long-ranged forces of the Born charges are left out in this cell, where the filled and empty levels at that k-point, which may be a defect's, lie within 0.5 eV, and the levels there are smeared by 0.05 eV. A mode's diffusivity sums its couplings to the others by the heat flux, and we gave that sum's delta function a Gaussian's standard deviation of 1.1 meV, which is four spacings of the lower half of the modes. The modes have Bose–Einstein statistics, and the structure is frozen at every temperature. Anharmonicity, the long free paths of sound waves, any electrons' heat and a film's interfaces are left out.", "known_error": "It failed its check, and can read far too low. For 17 films of silicon nitride, silicon and carbon at room temperature, it gave a median 0.7 of the measured value, and 0.4 to 1.0 for eight in ten. It told them apart no better than one constant does. Hydrogenated silicon came out at a third of the measured value, and a bulk diamond-like carbon at under a tenth. Three carbon films read 0.8 to 1.5 at room temperature, and 0.4 to 0.9 at 100 K.", "at_300_k_w_per_m_k": 0.555, "along_x_y_and_z_at_300_k_w_per_m_k": [0.543, 0.545, 0.577], "by_temperature_w_per_m_k": {"100 K": 0.337, "150 K": 0.436, "200 K": 0.495, "250 K": 0.532, "300 K": 0.555, "400 K": 0.582, "500 K": 0.595, "600 K": 0.603}}, "run_times": ["r²SCAN+rVV10 relaxation, perturbation theory and Allen–Feldman sums in our DFT code (126 atoms): 2,014 s on 16 vCPUs (AMD EPYC)."]}